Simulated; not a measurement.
{"what": "The passage of one Rh atom through graphene with a divacancy whose 4 rim atoms each carry one H.", "series": ["Metals through graphene with a divacancy whose 4 rim atoms each carry one H (the metal changes)", "Rh through openings in graphene (the opening changes)"], "method": "Plane-wave PAW DFT in our DFT code, with a smooth cutoff about 510 eV, Gaussian smearing of 0.05 eV, a dipole correction and a search for lower electronic states at each minimum and top. Structures, and every value that names no other method, are from r²SCAN+rVV10 on a shifted 2×2 k-mesh, at its own lattice constant. The values of HSE06+rVV10, rev-vdW-DF2, RPBE are single points at those structures, and not their own minima or saddles. HSE06's rVV10 has our DFT code's own fitted damping. RPBE has no dispersion. Each value under energies includes the change that r²SCAN+rVV10 gave on a shifted 4×4 k-mesh. The periodic cell is neutral, with one guest, and the sheet free-standing, with no substrate, metal film or field. Energies are static, with no zero-point or thermal terms, and with collinear spin and no spin–orbit coupling.", "search": "The learned potential PET-MAD-S 1.6 proposed the structures: it dropped the atom on up to ten spots of each face (or of one, where they're alike) and put it at 16 random places in the sheet, all within 2.5 Å of the defect's middle, and relaxed 14 ways through, of which 1 had its minima relaxed in DFT. The minima and tops given here were then relaxed in r²SCAN+rVV10, with every atom free and the cell fixed, the tops by a climbing elastic band. The atom was also dropped into the widest channel in r²SCAN+rVV10 itself. The path is the lowest over all those hops, which may be joined through copies by symmetry. Hops that looked far lower than the highest weren't climbed. No path was tried on which the atom stays behind in place of one of the sheet's, so a lower route may exist.", "lab_check": "The barriers are unchecked, as we found no measured one for a metal's passage through a known opening. Against related measurements, mostly on supported sheets or bulk crystals, r²SCAN+rVV10 missed two of our marks. Taking a top under the free atom's energy plus 0.3 eV as passable, it gave 4 of 5 reported outcomes (3 of them inferred with DFT's help), but not the only one that was blocked, Au at bilayer silica. For K on graphene it gave a binding 46% (0.46 eV) stronger, and a height just over 7% lower, than those on graphite, against marks of 25% and 7%. It met our marks on 6 bond lengths in graphene's holes (1.2% off on average; 4 are EXAFS fits of N-doped carbon powders) and on adatoms' sites and magnetism (5 of 6 right, but not Co's site).", "known_errors": "The search can miss a lower path or minimum. A second one, with other random starts and twice the effort, moved 5 of 58 random cases' barriers by over 0.1 eV: one down by 0.4 eV (53%), and four up by 8 to 14%. Another learned potential led DFT to a barrier over 0.1 eV lower in 2 of 27 (by 4 to 5%), and to such a deeper minimum in 1 of 28 (by 7% of its binding). Cells about twice as large moved 10 barriers by 0.05 eV on average (1.5% of their mean, but 45% of the smallest), and their binding energies by up to 7%, though the cases that depend most on the k-mesh weren't among them. In 4 cases VASP, on the same structures, differed by up to 0.02 eV in the barrier (at most 8%) and up to 0.13 eV in the binding energy (29% of that one).", "definitions": "A minimum counts if the guest has pulled none of the sheet's atoms from its place and lies within 3.3 Å of the defect's axis, or else only where no other was found. A landing is the lowest such one that an atom dropped from that side relaxed into, which can lie within the sheet, or at which the proposed paths stopped at over 0.5 Å from the middle on that side, if the way from there has the same top. A barrier is the path's top over that landing, so it leaves out the energy to get away again afterwards. The binding energy is the free atom's and the empty sheet's, less that of the deepest minimum that counts, which needn't lie on the path. A height is over the sheet's middle plane, as that lies about the atom. The solid metal is fcc Rh.", "empty_sheet": {"cell": "C70H4", "unstrained_lattice_constant_A": 2.455, "faces_are_alike": true, "widest_straight_channel_radius_to_the_nuclei_A": 1.35, "buckling_A": 1.16, "cell_moment_muB": {"r²SCAN+rVV10": 0.0, "HSE06+rVV10": 0.0, "rev-vdW-DF2": 0.0, "RPBE": 0.0}, "work_function_of_the_upper_face_eV": 4.27, "about": "This is the lowest form that was found from starts near the plain cut. One whose atoms have hopped to other sites could be lower.", "largest_move_as_the_opening_relaxed_A": 1.48}, "free_atom_moment_muB": {"r²SCAN+rVV10": 3.0, "HSE06+rVV10": 3.0, "rev-vdW-DF2": 3.0, "RPBE": 3.0}, "outcome": "A trap lies on the path, out of which the atom has to climb about 0.9 eV in r²SCAN+rVV10, more than the barrier from above. In r²SCAN+rVV10 the opening holds the atom 1.5 eV more tightly than the perfect sheet does, so getting away costs more than passing.", "energies": {"barrier_from_above_eV": {"r²SCAN+rVV10": 0.4, "HSE06+rVV10": 0.61, "rev-vdW-DF2": 0.31, "RPBE": 0.32}, "binding_energy_eV": {"r²SCAN+rVV10": 2.91, "HSE06+rVV10": 2.41, "rev-vdW-DF2": 3.35, "RPBE": 2.28}, "top_over_the_free_atom_eV": {"r²SCAN+rVV10": -1.96, "HSE06+rVV10": -1.53, "rev-vdW-DF2": -2.4, "RPBE": -1.43}, "top_over_the_deepest_minimum_eV": {"r²SCAN+rVV10": 0.95, "HSE06+rVV10": 0.88, "rev-vdW-DF2": 0.95, "RPBE": 0.86}, "deepest_minimum_over_the_solid_metal_eV": {"r²SCAN+rVV10": 2.88}, "top_over_the_solid_metal_eV": {"r²SCAN+rVV10": 3.83}, "deepest_minimum_over_an_adatom_on_the_perfect_sheet_eV": {"r²SCAN+rVV10": -1.51, "HSE06+rVV10": -1.13, "rev-vdW-DF2": -1.58, "RPBE": -1.38}, "top_over_an_adatom_on_the_perfect_sheet_eV": {"r²SCAN+rVV10": -0.56, "HSE06+rVV10": -0.25, "rev-vdW-DF2": -0.63, "RPBE": -0.52}}, "agreement": {"barrier_from_above": "The 4 functionals span 0.30 eV (75% of r²SCAN+rVV10's value), and agree on the sign.", "binding_energy": "The 4 functionals span 1.07 eV (37% of r²SCAN+rVV10's value), and agree on the sign.", "top_over_the_free_atom": "The 4 functionals span 0.97 eV (49% of r²SCAN+rVV10's value), and agree on the sign."}, "landing_from_above": {"height_A": 1.5, "nearest_neighbours_A": {"C": [2.1, 2.1, 2.2, 2.2]}, "guest_hirshfeld_moment_muB": 0.58, "guest_bader_charge_e": 0.29, "largest_move_of_a_sheet_atom_A": 0.15, "cell_moment_muB": {"r²SCAN+rVV10": 1.0, "HSE06+rVV10": 1.0, "rev-vdW-DF2": 1.0, "RPBE": 1.0}, "work_function_of_the_upper_face_eV": 3.94}, "deepest_minimum": {"height_A": 0.54, "nearest_neighbours_A": {"H": [1.76, 1.76], "C": [2.08, 2.08, 2.09, 2.09]}, "guest_hirshfeld_moment_muB": 0.0, "guest_bader_charge_e": 0.43, "largest_move_of_a_sheet_atom_A": 0.79, "cell_moment_muB": {"r²SCAN+rVV10": 0.0, "HSE06+rVV10": 0.0, "rev-vdW-DF2": 0.0, "RPBE": 0.0}, "work_function_of_the_upper_face_eV": 3.86}, "top_of_the_path": {"height_A": 1.07, "nearest_neighbours_A": {"H": [1.79, 1.89], "C": [2.01, 2.25, 2.25, 2.31, 2.34]}, "guest_hirshfeld_moment_muB": 0.35, "guest_bader_charge_e": 0.33, "largest_move_of_a_sheet_atom_A": 0.76, "cell_moment_muB": {"r²SCAN+rVV10": 1.0, "HSE06+rVV10": 1.0, "rev-vdW-DF2": 0.95, "RPBE": 0.98}, "work_function_of_the_upper_face_eV": 4.01, "energy_of_bending_the_sheet_alone_eV": 1.72}, "path": {"about": "From above to below, in r²SCAN+rVV10, without the finer mesh. Energies count from the landing from above, and the images' include the smearing's entropy.", "steps": [{"minimum_eV": 0.0, "height_A": 1.5, "nearest_neighbours_A": {"C": [2.1, 2.1, 2.2, 2.2]}}, {"hop": "climbed", "top_eV": 0.4, "images_height_A": [1.5, 1.3, 1.07, 0.61, 0.54], "images_eV": [0.0, 0.18, 0.4, -0.39, -0.54], "images_cell_moment_muB": [1.0, 1.0, 1.0, 0.0, 0.0]}, {"minimum_eV": -0.54, "height_A": 0.54, "nearest_neighbours_A": {"H": [1.76, 1.76], "C": [2.08, 2.08, 2.09, 2.09]}}, {"hop": "climbed", "top_eV": 0.14, "images_height_A": [0.54, 0.5, -0.0, -0.49, -0.54], "images_eV": [-0.54, -0.48, 0.14, -0.48, -0.54], "images_cell_moment_muB": [0, 0, 0, 0, 0]}, {"minimum_eV": -0.54, "height_A": -0.54, "nearest_neighbours_A": {"H": [1.76, 1.76], "C": [2.08, 2.08, 2.09, 2.09]}}, {"hop": "a copy of another by symmetry", "top_eV": 0.4, "images_height_A": [-0.54, -0.61, -1.07, -1.3, -1.5], "images_eV": [-0.54, -0.39, 0.4, 0.18, 0.0], "images_cell_moment_muB": [0.0, 0.0, 1.0, 1.0, 1.0]}, {"minimum_eV": 0.0, "height_A": -1.5, "nearest_neighbours_A": {"C": [2.1, 2.1, 2.2, 2.2]}}], "crosses_this_far_from_the_axis_A": 0.0}, "structures": {"about": "Cartesian positions in Å, from r²SCAN+rVV10, of the guest and of 24 of the sheet's atoms about its way.", "cell": [[14.728, 0.0, 0.0], [-7.364, 12.755, 0.0], [0.0, 0.0, 14.0]], "empty": ["C -1.83 2.49 0.25", "C -0.61 1.87 0.58", "C 1.84 -3.91 -0.16", "C 0.61 -1.87 -0.58", "C 1.83 -2.49 -0.25", "C 1.92 0.40 0.58", "C 3.07 -0.34 0.25", "C 0.61 2.52 0.52", "C 1.87 1.79 0.52", "C 0.62 3.92 0.30", "C 3.05 -1.76 0.00", "C -4.30 -0.36 -0.16", "C -4.30 -1.78 -0.20", "C -3.08 -2.50 -0.30", "C -3.07 0.34 -0.25", "C -1.92 -0.40 -0.58", "C -3.05 1.76 0.00", "C -0.62 -3.92 -0.30", "C -1.87 -1.79 -0.52", "C -0.61 -2.52 -0.52", "H -1.04 0.14 -0.86", "H -0.64 0.83 0.86", "H 1.04 -0.14 0.86", "H 0.64 -0.83 -0.86"], "landing_from_above": ["Rh -0.77 -1.34 1.17", "C -1.82 2.49 0.29", "C -0.61 1.89 0.59", "C 1.83 -3.90 -0.14", "C 0.60 -1.81 -0.48", "C 1.83 -2.48 -0.16", "C 1.94 0.42 0.60", "C 3.07 -0.33 0.29", "C 0.62 2.53 0.53", "C 1.88 1.80 0.53", "C 0.62 3.93 0.30", "C 3.04 -1.76 0.07", "C -4.29 -0.36 -0.14", "C -4.31 -1.78 -0.23", "C -3.11 -2.52 -0.36", "C -3.06 0.34 -0.16", "C -1.87 -0.39 -0.49", "C -3.04 1.75 0.07", "C -0.62 -3.95 -0.36", "C -1.89 -1.81 -0.55", "C -0.62 -2.54 -0.55", "H -1.09 0.16 -1.00", "H -0.62 0.83 0.85", "H 1.03 -0.12 0.85", "H 0.68 -0.86 -0.99"], "deepest_minimum": ["Rh -0.13 -0.23 0.40", "C -1.81 2.46 0.20", "C -0.59 1.80 0.57", "C 1.84 -3.90 -0.20", "C 0.62 -1.81 -0.72", "C 1.84 -2.48 -0.29", "C 1.86 0.39 0.56", "C 3.04 -0.34 0.19", "C 0.64 2.53 0.56", "C 1.87 1.82 0.56", "C 0.63 3.93 0.36", "C 3.04 -1.76 -0.03", "C -4.29 -0.35 -0.19", "C -4.31 -1.78 -0.23", "C -3.08 -2.50 -0.33", "C -3.07 0.35 -0.28", "C -1.88 -0.37 -0.71", "C -3.04 1.75 -0.03", "C -0.63 -3.92 -0.33", "C -1.88 -1.82 -0.61", "C -0.64 -2.54 -0.61", "H -1.37 0.08 -1.57", "H -0.77 1.04 1.46", "H 1.28 -0.15 1.46", "H 0.75 -1.15 -1.58"], "top_of_the_path": ["Rh -0.65 -0.53 0.75", "C -1.83 2.45 0.21", "C -0.64 1.78 0.64", "C 1.84 -3.89 -0.09", "C 0.64 -1.81 -0.58", "C 1.84 -2.47 -0.17", "C 1.99 0.40 0.69", "C 3.10 -0.34 0.30", "C 0.61 2.47 0.56", "C 1.89 1.78 0.59", "C 0.62 3.88 0.30", "C 3.06 -1.76 0.07", "C -4.31 -0.36 -0.25", "C -4.31 -1.78 -0.29", "C -3.09 -2.49 -0.37", "C -3.09 0.36 -0.35", "C -1.91 -0.35 -0.80", "C -3.06 1.75 -0.05", "C -0.62 -3.90 -0.25", "C -1.89 -1.79 -0.64", "C -0.62 -2.49 -0.53", "H -1.31 0.14 -1.57", "H -0.81 1.07 1.54", "H 1.17 -0.17 1.15", "H 0.76 -0.90 -1.15"]}, "run_times": ["relaxation with r²SCAN+rVV10 in our DFT code (2 atoms): 4 s on 8 vCPUs (AMD EPYC).", "starting structures, relaxed by the learned potential PET-MAD-S 1.6 (74 atoms): 76 s on 4 vCPUs (AMD EPYC).", "r²SCAN+rVV10 relaxations in our DFT code, with searches for lower electronic states, 18 runs (74 to 75 atoms): 94 to 408 s each on 16 vCPUs (AMD EPYC, Intel Xeon).", "a search for resting places and paths, by the learned potential PET-MAD-S 1.6 (75 atoms): 1,243 s on 8 vCPUs (AMD EPYC).", "r²SCAN+rVV10 climbing elastic band in our DFT code, with a search for lower electronic states at its top, 2 runs (75 atoms): 425 to 1,434 s each on 16 vCPUs (AMD EPYC, Intel Xeon).", "single points in our DFT code, with searches for lower electronic states, by r²SCAN+rVV10, rev-vdW-DF2, RPBE, 5 runs (1 to 75 atoms): 53 to 637 s each on 16 vCPUs (AMD EPYC).", "HSE06+rVV10 single point in our DFT code, started from r²SCAN+rVV10's, with searches for lower electronic states, 5 runs (1 to 75 atoms): 14 to 46 s each on one H200.", "single points in our DFT code, with searches for lower electronic states, by r²SCAN+rVV10 (74 atoms): 195 s on 16 vCPUs (AMD EPYC).", "r²SCAN+rVV10 relaxation of the solid metal in our DFT code (1 atoms): 10 s on 8 vCPUs (AMD EPYC)."]}